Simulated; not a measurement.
{"formula": "MnRuGe", "space_group": "P-62m", "property": "magnetocrystalline anisotropy and orbital moments", "method": {"name": "r²SCAN with spin–orbit coupling, in the projected form, by second variation, summed by tetrahedra, without the spins' canting", "program": "dft", "known_error": "On 20 ferromagnetic metals in our tests, given their measured structures and orders, it had the measured easy direction for 16 and the anisotropy constant within a factor of two for 10, but another order can reverse its sign. r²SCAN has no unique form for spins that can tilt. On 60 random magnets with small cells, in the DFT code but with smearing, older PAW data and coarser k-meshes, the spin–orbit part in its multicollinear form, which we trust less, differed from the projected form's by a median of 21%, and had the other sign for 6."}, "notes": ["The anisotropy field is 2K/M, the magnetic hardness is √(K/μ₀M²), and the bound on the energy product is for a coercivity as large as that field.", "The anisotropy is for 0 K, and includes the dipolar energy. We haven't tested the orbital moments against measurements.", "An element's sites are numbered as they come in the structure.", "The remaining notes are on the crystal's structure and ground state.", "r²SCAN can give a metal moments that are too large, or that the real one lacks, and can choose the wrong order.", "r²SCAN's large moments on Mn made several metals' volumes over 5% too large in our tests."], "structure": {"cell": {"a": 6.819, "c": 3.214}, "sites": [["Mn", "3f", 0.3929, 0, 0], ["Ru", "3g", 0.7297, 0, 0.5], ["Ge", "1a", 0, 0, 0], ["Ge", "2d", "1/3", "2/3", 0.5]], "relaxed_in": "r²SCAN", "starting_structure": "a calculated one from the Alexandria database"}, "values": {"anisotropy_constant_MJ_per_m3": 1.6, "anisotropy_energy_meV_per_magnetic_atom": 0.43, "easy_axis": "c", "direction_is_clear_of_the_k_point_error": true, "anisotropy_field_T": 3.6, "magnetic_hardness_parameter": 1.26, "bound_on_the_energy_product_kJ_per_m3": 252, "spin_magnetisation_T": 1.13, "orbital_moments_μB": {"spins along c": {"Mn": 0.022, "Ru": 0.009}, "spins along a": {"Mn": 0.024, "Ru": 0.007}}}, "ground_state": {"method": "r²SCAN", "program": "dft", "energy_above_hull_meV_per_atom": 0, "magnetic_order": "ferromagnetic"}, "notes_on_the_results": {"notes": ["Spin–orbit coupling is added to the collinear state by second variation. In r²SCAN the spin moments within atomic spheres are Mn 3.85, Ru 0.41, Ge2 −0.13 μB. The magnetic atoms are taken to be those of Mn.", "The easy axis is c. Spins at right angles to it, along a, cost 0.43 meV per magnetic atom more, so K = 1.60 MJ/m³, to within about 0.08 from the k-points and how they are summed.", "In meV per magnetic atom, the energy along a less that along c is made of +0.362 from spin–orbit coupling in second variation with smearing, +0.044 from removing the smearing and +0.025 from the dipolar fields between the atoms (without a sample's shape). Half the change in each element's spin–orbit energy is Mn +0.076, Ru +0.204, Ge +0.063. That splits what two elements cause together equally between them, and would add up to the first part if second order were exact.", "Orbital moments are means over a site's atoms, projected on orthogonalised (Löwdin) atomic orbitals, in second variation, and positive where parallel to the atom's spin.", "The dipolar part is summed over the spin density of the run without spin–orbit coupling. It leaves out each atom's field on itself, taking an atom to be all the points that lie nearest to it. With touching spheres as the atoms, it would be +0.03 meV per magnetic atom, in place of +0.02.", "In its projected form, r²SCAN sees the spin density only along the direction that is being tested, so a tilt of the spins away from that direction has no exchange field. Symmetry lets the spins cant when they lie along some of these directions. The projected form leaves out the energy of that canting, which can exceed the whole anisotropy, and reverse its sign.", "The finest k-mesh has 3,456 points. The directions' energies are summed on it by tetrahedra, which have no smearing but converge more slowly with the k-mesh. The density, the spin and orbital moments and the elements' shares have a Gaussian smearing of 0.1 eV. The PAW data and the cutoff, of 528 eV, are the defaults of the DFT code."]}, "run_times": {"this_property": ["r²SCAN single point (9 atoms, 432 k-points, spin-polarised): 54 s on 4 vCPUs (Intel Xeon).", "NumPy and SciPy, dipolar sum over the spin density: 9 s on 4 vCPUs (Intel Xeon).", "r²SCAN single point with force-theorem magnetic anisotropy, continued from the converged state (9 atoms, 432 k-points, 3,456-point k-mesh for the non-self-consistent bands, spin-polarised): 14 min on 4 vCPUs (Intel Xeon).", "Together these used 62 vCPU-minutes."]}}